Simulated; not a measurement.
{"formula": "Nb4Rh", "space_group": "Fmmm", "property": "Bader charges", "method": {"name": "r²SCAN, with Bader's analysis of the density", "program": "our DFT code", "known_error": "In our tests on over 100 crystals, our DFT code's and VASP's mean charges of an element differed by 0.01 e in the median, and by about 0.3 e at most, in perchlorates, where our DFT code's match a calculation with all the electrons."}, "notes": ["Sites are numbered by element in the order of the structure's list, and are given only where an element's atoms differ by 0.05 e or more.", "A Bader charge is not an oxidation state: in a salt it's usually smaller, and in an alloy it also counts how the atoms share the space.", "Our own script averages the atoms' charges, and gives any maximum of the density on a bond between two like atoms of a non-metal or metalloid to those atoms.", "Electrons between the atoms, as in an electride, count as an atom's unless the density has a maximum there."], "values": {"mean_charges_e": {"Nb": 0.23, "Rh": -0.9}, "charges_of_unlike_sites_e": {"Nb1": 0.02, "Nb2": 0.43}, "mean_basin_volumes_Å3": {"Nb": 17.0, "Rh": 17.6}}, "structure": {"cell": {"a": 3.398, "b": 4.489, "c": 22.453}, "sites": [["Nb", "8i", 0, 0, 0.197], ["Nb", "8i", 0, 0, 0.4081], ["Rh", "4a", 0, 0, 0]], "relaxed_in": "r²SCAN", "starting_structure": "a calculated one from the Materials Project"}, "ground_state": {"method": "r²SCAN", "program": "our DFT code", "energy_above_hull_meV_per_atom": 111, "magnetic_order": "none"}, "run_times": {"this_property": ["Our DFT code, r²SCAN single point with Bader charges (5 atoms, 1,152 k-points): 12 s on 4 vCPUs (AMD EPYC)."]}}